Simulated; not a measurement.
{"material": "amorphous Si₆₇La₁₉Ti₁₄ oxide", "nominal_atomic_percent": {"La": 6.54, "O": 65.58, "Si": 23.06, "Ti": 4.82}, "how_its_cells_were_made": "The learned potential PET-MAD-S 1.6 cooled 6 melts of about 99 atoms (starting temperature 3800 to 4200 K) at 84 to 92 K/ps, with its pressure corrected to DFT's, to 45% of their starting temperature, and then to 300 K in a few ps. VASP, in r²SCAN+rVV10 without spin, then relaxed each glass's atoms and volume at 0 K. Springs kept the hot anions from pairing. So fast a quench leaves more disorder than a real glass has, and the composition may really crystallise or unmix.", "cell": "Number 4 of 6. One cell's values scatter about the glass's.", "atoms_in_the_cell": {"La": 6, "O": 65, "Si": 23, "Ti": 5}, "structure": {"method": "A learned potential's quench, last relaxed in r²SCAN+rVV10 by our DFT code.", "cubic_cell_side_angstrom": 11.254, "positions_angstrom": {"La": [[9.56, 4.92, 8.72], [0.19, 0.3, 1.65], [9.02, 9.08, 6.97], [3.1, 8.97, 3.07], [6.94, 2.41, 6.94], [3.63, 7.06, 10.95]], "O": [[1.67, 2.2, 2.03], [1.67, 8.62, 1.06], [8.27, 6.42, 9.9], [6.94, 10.93, 3.23], [4.87, 2.89, 9.01], [5.5, 1.02, 5.65], [0.31, 10.02, 10.52], [1.13, 7.48, 10.09], [3.44, 7.0, 3.95], [0.09, 4.35, 1.61], [6.13, 6.84, 8.39], [7.09, 3.38, 4.84], [10.53, 2.01, 0.76], [1.82, 8.26, 7.78], [4.79, 7.41, 6.13], [4.07, 9.56, 7.43], [8.04, 0.28, 5.69], [6.02, 7.73, 10.77], [10.51, 8.04, 2.92], [7.33, 4.48, 7.93], [4.67, 9.73, 4.79], [10.79, 4.13, 10.33], [4.79, 4.62, 3.78], [0.22, 3.34, 3.98], [8.93, 0.53, 10.46], [7.74, 1.53, 1.54], [9.13, 10.39, 1.74], [2.59, 3.65, 7.96], [4.51, 1.23, 11.09], [0.38, 3.85, 6.59], [7.0, 5.87, 3.87], [4.09, 3.14, 1.69], [6.79, 10.16, 0.11], [1.82, 0.7, 11.11], [9.64, 6.02, 4.59], [6.68, 3.85, 2.21], [6.53, 9.52, 6.4], [5.34, 5.0, 6.4], [10.4, 7.66, 8.3], [9.37, 0.88, 3.46], [4.76, 8.84, 1.4], [8.94, 11.05, 8.2], [7.45, 8.14, 1.66], [1.16, 1.48, 5.53], [8.49, 8.1, 4.55], [2.47, 5.42, 5.99], [10.92, 8.22, 5.63], [10.59, 10.93, 5.46], [2.75, 3.32, 10.55], [2.32, 4.56, 3.02], [2.19, 10.71, 8.78], [11.25, 0.92, 9.08], [8.8, 3.91, 0.78], [1.87, 10.29, 6.17], [6.6, 2.92, 10.96], [7.66, 8.92, 9.1], [1.34, 10.76, 3.66], [9.08, 2.44, 8.47], [6.42, 0.84, 9.23], [10.25, 8.17, 0.31], [4.04, 5.79, 1.4], [0.93, 5.78, 8.13], [3.87, 5.43, 9.46], [7.67, 6.49, 6.4], [9.87, 2.2, 5.69]], "Si": [[10.16, 7.6, 4.43], [6.46, 4.31, 3.74], [0.69, 7.35, 8.48], [6.23, 8.79, 0.78], [5.01, 8.98, 6.23], [1.66, 4.69, 7.16], [1.08, 3.61, 2.64], [9.43, 0.76, 5.08], [0.14, 2.74, 5.45], [1.12, 0.03, 9.83], [8.08, 6.51, 4.83], [8.18, 0.31, 2.45], [9.62, 1.05, 9.04], [7.47, 3.05, 1.06], [5.6, 1.94, 10.14], [6.49, 5.69, 7.29], [2.47, 9.72, 7.54], [3.56, 3.89, 9.24], [10.39, 3.59, 0.51], [3.83, 4.57, 2.4], [0.54, 8.54, 11.19], [7.11, 7.42, 9.55], [0.96, 11.15, 5.17]], "Ti": [[6.28, 10.92, 5.0], [3.06, 2.12, 0.56], [4.04, 5.97, 5.26], [7.6, 10.74, 9.8], [9.22, 8.55, 1.72]]}}, "density": {"method": "The volume that VASP's r²SCAN+rVV10 gave after the learned potential's quench.", "known_error": "It was 4% from the measured density (root mean square) in 45 oxide glasses and dense films.", "g_per_cm3": 3.21}, "thermal_conductivity": {"method": "Calculated by the harmonic theory of Allen and Feldman, in r²SCAN+rVV10 without spin, by our plane-wave PAW DFT code. That relaxed the cell's atoms again at its volume, to 0.003 eV/Å, and found its force constants by perturbation theory, at 500 eV and Γ. They were interpolated to 4×4×4 wavevectors, with the long-ranged forces of the Born charges. A mode's diffusivity sums its couplings to the others by the heat flux, and we gave that sum's delta function a Gaussian's standard deviation of 1.4 meV, which is four spacings of the lower half of the modes. The modes have Bose–Einstein statistics, and the structure is frozen at every temperature. Anharmonicity, the long free paths of sound waves, any electrons' heat and a film's interfaces are left out.", "known_error": "It usually reads low, and it failed its check on films. For about 55 bulk oxide glasses at room temperature, it gave a median 0.8 of the measured value, and 0.65 to 1.1 for eight in ten. About a quarter of those were measured as diffusivities, which we multiplied by our own heat capacities. For 19 oxide and nitride films the median was 0.8 too, but that range was 0.5 to 1.6, and it predicted the changes between one laboratory's films no better than assuming none. In–Zn and In–Ga–Zn oxides read 0.45 to 0.75, and no oxide of Hf or Zr could be checked. Other temperatures are nearly unchecked, and the cold values can be much lower still, as Si₃N₄'s was at 100 K.", "at_300_k_w_per_m_k": 0.685, "along_x_y_and_z_at_300_k_w_per_m_k": [0.711, 0.611, 0.733], "by_temperature_w_per_m_k": {"100 K": 0.374, "150 K": 0.494, "200 K": 0.578, "250 K": 0.639, "300 K": 0.685, "400 K": 0.749, "500 K": 0.79, "600 K": 0.817}}, "dielectric_response": {"method": "Perturbation theory in r²SCAN+rVV10 by our DFT code, on a shifted 2×2×2 mesh, with the ions' part from the harmonic modes at Γ. One soft mode can dominate that part in a cell.", "known_error": "These weren't themselves checked against measurements. In 356 oxide cells both constants were a median 2% above those of a method in VASP, whose static constant erred by about 25% against measured oxides. That one was 1.6 to 1.8 times too high for five of nine films with much La or Zr, and only 0.4 to 0.6 of the four highest measured constants, those of Nb₂O₅, SrTa₂O₆, LaLuO₃ and a bismuth borate.", "electronic_dielectric_constant": 2.8, "static_dielectric_constant": 8.02, "mean_born_charges_e": {"La": 3.98, "O": -1.85, "Si": 3.33, "Ti": 3.91}}, "run_times": ["r²SCAN+rVV10 relaxation, perturbation theory with a field and Allen–Feldman sums in our DFT code (99 atoms): 508 s on 16 vCPUs (AMD EPYC)."]}